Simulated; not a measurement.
{"formula": "SrTiO3", "space_group": "Pm-3m", "property": "the optical frequencies, with the atoms that move in each", "method": {"name": "lattice dynamics at Γ, starting from the crystal as relaxed in MS2", "program": "VASP 6.6.1", "run_in": "MS2", "as_run": ["VASP calculated the vibrations at Γ from displacements in MS2, for the relaxed crystal."], "in_general": "The harmonic frequencies at the zone centre of the primitive cell are calculated in the ground state's own method and magnetic order, for a metal or an insulator. They leave out the longitudinal shift, anharmonicity and the rest of the zone, so they can't show that a crystal is stable. Against 15 or more crystals' measurements, r²SCAN's and HSE06's highest frequency was typically 2 or 3% off, more if soft. Our DFT code gives the force constants, or VASP the forces on displaced atoms, from which our own scripts take them. The scripts impose the crystal's symmetry and the acoustic sum rule, and find the modes."}, "notes": ["VASP calculated the vibrations at Γ from displacements in MS2, for the relaxed crystal."], "caution": "Some of these results are doubtful; see the notes after them.", "values": {"lowest_optical_vibration_at_Γ_in_cm⁻¹": -33, "highest_vibration_at_Γ_without_the_longitudinal_shift_in_cm⁻¹": 538}, "structure": {"cell": {"a": 3.905}, "sites": [["Sr", "1a", 0, 0, 0], ["Ti", "1b", 0.5, 0.5, 0.5], ["O", "3c", 0, 0.5, 0.5]], "relaxed_in": "MS2", "starting_structure": "a measured one from the Crystallography Open Database"}, "notes_on_the_results": {"notes": ["Optical vibrations at Γ in cm⁻¹, each with the element that has the largest share of its kinetic energy: 33i (×3, 69% O), 163 (×3, 49% Ti), 245 (×3, 100% O), 538 (×3, 100% O). In a polar crystal these are the transverse frequencies.", "The lowest frequency is too near zero to tell whether the crystal would distort, since for such a vibration a real one under 46 cm⁻¹ can't be told from an imaginary one.", "With an imaginary vibration, no element's frequency in step with its copies is given, nor the root mean square of all."], "on_the_method": {"caveats": ["The lowest frequency is too near zero to tell whether the crystal would distort, since for such a vibration a real one under 46 cm⁻¹ can't be told from an imaginary one."]}}, "run_times": {"this_calculation": ["VASP, MS2 forces in one displaced cell for Γ phonons, 4 runs (5 atoms, 256 k-points): 22 to 37 s each on 16 vCPUs, summing to 1.9 min."]}}